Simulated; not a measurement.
{"formula": "HfZrO4", "space_group": "I4_1/a", "property": "Seebeck coefficient against doping and temperature", "of": {"carriers": "electrons"}, "method": {"name": "Boltzmann equation at a constant relaxation time, on HSE06's bands with spin–orbit coupling, as our own script fitted them to its levels and r²SCAN's", "program": "The DFT code and BoltzTraP2 26.3.1", "known_error": "In our only tests with gaps over 1 eV in r²SCAN, on three oxides and TiCoSb, whose gaps reach 2.2 eV, it fell short of all 14 measured coefficients, typically by a third."}, "notes": ["BoltzTraP2 interpolated the bands from 318 k-points that symmetry leaves distinct, and misses further points near the edges by about 2 meV.", "Each mass is that of one parabolic band with as many electrons and the same conductivity or Seebeck coefficient.", "The values without an axis are for grains of all orientations side by side.", "While one sign of carrier conducts, the coefficient depends on how the relaxation time changes with energy, and not on its length. The second set of values has scattering in proportion to the density of states, which in doped crystals missed measurements by more, nearly always falling short, and sometimes had the wrong sign.", "Doping only moves the Fermi level in the static crystal's bands, which is crude at 10²¹ per cm³. Phonon drag and polarons are left out, and whether the crystal can be so doped or so heated isn't calculated.", "The remaining notes are on the crystal's structure and ground state.", "The gap in r²SCAN is typically 20 to 30% too narrow, by our tests."], "structure": {"origin_choice": 2, "cell": {"a": 5.076, "c": 10.43}, "sites": [["Hf", "4a", 0, 0.25, 0.125], ["Zr", "4b", 0, 0.25, 0.625], ["O", "16f", 0.2486, -0.0012, 0.7768]], "relaxed_in": "r²SCAN", "starting_structure": "a calculated one from the Materials Project"}, "values": {"net_doping_per_cm3": [1e+18, 1e+19, 1e+20, 1e+21], "seebeck_coefficient_microvolt_per_K": {"300 K": [-491, -296, -124, -82], "600 K": [-617, -420, -240, -136], "900 K": [-720, -522, -332, -178]}, "seebeck_coefficient_with_scattering_by_density_of_states_microvolt_per_K": {"300 K": [-436, -243, -80, 44], "600 K": [-530, -333, -146, 1], "900 K": [-603, -405, -212, -44]}, "seebeck_coefficient_by_axis_microvolt_per_K": {"a": {"300 K": [-490, -295, -124, -84], "600 K": [-618, -421, -240, -138], "900 K": [-720, -523, -333, -179]}, "c": {"300 K": [-493, -298, -126, -67], "600 K": [-613, -416, -234, -125], "900 K": [-714, -516, -326, -175]}}, "conductivity_over_relaxation_time_1e18_per_ohm_m_s": {"300 K": [0.031, 0.3, 2.9, 20], "600 K": [0.025, 0.25, 2.4, 17], "900 K": [0.018, 0.18, 1.8, 14]}, "conductivity_over_relaxation_time_by_axis_1e18_per_ohm_m_s": {"a": {"300 K": [0.039, 0.39, 3.7, 25], "600 K": [0.033, 0.33, 3.1, 22], "900 K": [0.024, 0.24, 2.3, 18]}, "c": {"300 K": [0.013, 0.13, 1.2, 8.0], "600 K": [0.011, 0.11, 1.0, 6.8], "900 K": [0.0075, 0.074, 0.71, 5.5]}}, "fermi_level_above_the_conduction_band_bottom_eV": {"300 K": [-0.08, -0.02, 0.07, 0.24], "600 K": [-0.23, -0.11, 0.02, 0.2], "900 K": [-0.43, -0.25, -0.07, 0.14]}, "conductivity_mass_in_electron_masses": {"300 K": [0.92, 0.93, 0.98, 1.4], "600 K": [1.1, 1.1, 1.2, 1.6], "900 K": [1.5, 1.5, 1.6, 2.0]}, "seebeck_mass_in_electron_masses": {"300 K": [0.98, 0.98, 1.0, 2.9], "600 K": [1.3, 1.3, 1.4, 2.7], "900 K": [1.9, 1.9, 2.0, 2.6]}, "highest_power_factor_over_relaxation_time_1e10_W_per_m_K2_s": {"300 K": 13, "600 K": 32, "900 K": 44}, "doping_at_that_power_factor_per_cm3": {"300 K": 1e+21, "600 K": 1e+21, "900 K": 1e+21}, "seebeck_coefficient_at_that_power_factor_microvolt_per_K": {"300 K": -82, "600 K": -136, "900 K": -178}, "with_a_coefficient_of_at_least_100_microvolt_per_K": {"highest_power_factor_over_relaxation_time_1e10_W_per_m_K2_s": {"300 K": 4.4}, "doping_at_that_power_factor_per_cm3": {"300 K": 1e+20}, "seebeck_coefficient_at_that_power_factor_microvolt_per_K": {"300 K": -127}}, "gap_of_these_bands_eV": 5.98}, "ground_state": {"method": "r²SCAN", "program": "dft", "energy_above_hull_meV_per_atom": 38, "magnetic_order": "none"}, "notes_on_the_results": {"notes": ["The bands are r²SCAN's, corrected by a fit to HSE06's own levels at 38 k-points. Near the edges the fit misses a point that is left out of it by about 4 meV, on average.", "The bands have a gap of 5.98 eV, against a gap of 4.87 eV in r²SCAN with spin–orbit coupling.", "Within 0.3 eV of their bottom, the conduction bands have minima at Γ (one valley), at Γ (one valley, 0.21 eV higher), at the zone-boundary point k = (0.5, 0.5, 0) (one valley, 0.25 eV higher) and at the zone-boundary point k = (0.5, 0.5, 0) (2 valleys, 0.26 eV higher). Here k is in the reciprocal axes of the conventional cell. Valleys with a barrier of under 15 meV between them count as one.", "The highest power factor is sought among the dopings of 10¹⁷ to 10²¹ per cm³ that give the coefficient the carriers' own sign, and leave the Fermi level within 0.5 eV of the gap. At 300, 600 and 900 K it is still rising at one of those limits. At 300 K its coefficient is under 100 μV/K in size, so the carriers' own conduction of heat would leave a poor thermoelectric."]}, "run_times": {"this_property": ["r²SCAN+SOC single point with band energies, 7 runs (12 atoms, 75 k-points): from 6 s (bands at 8 k-points) to 20 s (bands at 92 k-points) on 16 vCPUs (AMD EPYC), summing to 95 s.", "Gaussian-process model of a hybrid's correction to the bands, 3 runs: 3 s each on 4 vCPUs (AMD EPYC), summing to 9 s.", "HSE06+SOC single point with band energies, 2 runs (12 atoms, 32 k-points, light settings): 51 s (bands at 12 k-points) and 64 s (bands at 18 k-points) on 16 vCPUs (AMD EPYC).", "BoltzTraP2, band interpolation and Boltzmann transport (12 atoms, 16 bands, 318 irreducible k-points): 9 s on 4 vCPUs (AMD EPYC).", "BoltzTraP2, band interpolation and search for valleys (12 atoms, 16 bands, 318 irreducible k-points): 4 s on 4 vCPUs (AMD EPYC).", "Together these used 57 vCPU-minutes."]}}